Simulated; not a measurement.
{"formula": "GeSiSe3", "space_group": "C2/m", "property": "electronic permittivity and Born charges", "method": {"name": "HSE06 perturbation theory, with the ions held, on the structure from r²SCAN+rVV10", "program": "dft", "known_error": "In our tests of HSE06 on 19 crystals without moments, the electronic permittivity was typically 2% from the measured one, and at worst 35% too low."}, "notes": ["Those differ slightly, which adds to the error of any difference between the runs, and can by itself fail a check.", "The indices and the reflectance, at normal incidence, hold well below the gap and above the vibrations, and the polarisability is by Clausius and Mossotti's relation. A single permittivity is a mean over directions, and the single index and the reflectance follow from the mean electronic permittivity. The principal indices are listed lowest first, and the birefringence is their spread.", "Tensors have x along a and y in the plane of a and b, and a Born tensor is that of the atom at its site's listed position, with a row for each direction of the field. An element's sites are numbered in the structure's order.", "The structure's stability wasn't tested in HSE06."], "caution": "Some of these results are doubtful; see the notes after them.", "structure": {"cell": {"a": 11.943, "b": 3.627, "c": 11.646, "beta": 91.08}, "sites": [["Ge", "4i", 0.101, 0, 0.1245], ["Si", "4i", 0.3911, 0, 0.296], ["Se", "4i", 0.1478, 0, 0.5868], ["Se", "4i", 0.312, 0, 0.1205], ["Se", "4i", 0.4155, 0, 0.7193]], "relaxed_in": "r²SCAN+rVV10", "starting_structure": "a calculated one from the Alexandria database"}, "values": {"electronic_permittivity": 7.14, "refractive_index": 2.67, "principal_refractive_indices": [2.464, 2.736, 2.803], "birefringence": 0.339, "reflectance_below_the_gap": 0.207, "electronic_polarisability_Å3_per_formula_unit": 20.2, "electronic_permittivity_tensor": [[7.8, 0, -0.32], [0, 7.48, 0], [-0.32, 0, 6.13]], "born_charges_e": [{"site": "Ge", "mean": 2.21, "tensor": [[2.41, 0, -0.91], [0, 2.51, 0], [-0.06, 0, 1.7]]}, {"site": "Si", "mean": 2.65, "tensor": [[2.89, 0, 1.05], [0, 3.04, 0], [-0.14, 0, 2.02]]}, {"site": "Se1", "mean": -1.52, "tensor": [[-1.03, 0, -0.07], [0, -2.58, 0], [0.06, 0, -0.94]]}, {"site": "Se2", "mean": -1.71, "tensor": [[-2.85, 0, -0.92], [0, -0.72, 0], [-0.35, 0, -1.56]]}, {"site": "Se3", "mean": -1.64, "tensor": [[-1.43, 0, 0.86], [0, -2.25, 0], [0.49, 0, -1.23]]}]}, "ground_state": {"method": "r²SCAN+rVV10", "program": "dft", "energy_above_hull_meV_per_atom": 63, "magnetic_order": "none"}, "notes_on_the_results": {"notes": ["The field's k-mesh was a little too coarse. So HSE06's response is corrected by two thirds of the change that r²SCAN shows from that mesh to a converged one, since HSE06's electronic permittivity changed by about that share in our tests. Uncorrected, the mean electronic permittivity is 6.97.", "Light that passes straight through the layers has indices of 2.736 and 2.789, which differ by 0.053.", "Where the gap without exact exchange is narrow or closed, as it is here, HSE06's electronic permittivity can be far off.", "The remaining notes are on the crystal's structure and ground state.", "At its size, the gap in r²SCAN+rVV10 is typically 20 to 40% too narrow, by our tests, and can be under half the real one."]}, "run_times": {"this_property": ["HSE06 single point (10 atoms, 40 k-points): 15 s on 16 vCPUs (AMD EPYC).", "HSE06 DFPT permittivity and Born charges with their ground state (10 atoms, 40 k-points): 79 min on 32 vCPUs (AMD EPYC).", "r²SCAN DFPT permittivity and Born charges with their ground state (10 atoms, 40 k-points): 51 s on 16 vCPUs (AMD EPYC).", "r²SCAN DFPT permittivity and Born charges with their ground state (10 atoms, 96 k-points, 324-point k-mesh for the density and further k-points of its own for the field's response): 94 s on 16 vCPUs (AMD EPYC).", "Together these used 43 vCPU-hours."]}}